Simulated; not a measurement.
{"formula": "NaGe3P3", "space_group": "Pmc2_1", "property": "dielectric response", "method": {"name": "r²SCAN perturbation theory, at 0 K", "program": "dft", "known_error": "In our tests against measurements, in r²SCAN, electronic permittivities of main-group and closed-shell compounds were typically 4% too high (65 crystals), and static ones under 20 were 4% off (85, mostly measured at room temperature)."}, "notes": ["In our tests on crystals that have gaps under 1.5 eV and no Pb or Bi, the electronic permittivity was up to 40% off.", "The indices and the reflectance, at normal incidence, hold well below the gap and above the vibrations, and the polarisability is by Clausius and Mossotti's relation. A single permittivity is a mean over directions, and the single index and the reflectance follow from the mean electronic permittivity. The principal indices are listed lowest first, and the birefringence is their spread.", "Tensors have x along a and y in the plane of a and b, and a Born tensor is that of the atom at its site's listed position, with a row for each direction of the field. An element's sites are numbered in the structure's order.", "The listed frequencies are harmonic, at Γ and transverse, with each degenerate set given once. Stability away from Γ wasn't calculated.", "The static permittivity is for a cell that keeps its shape, so it leaves out any part from a piezoelectric strain.", "The remaining notes are on the crystal's structure and ground state.", "The gap in r²SCAN is typically 20 to 30% too narrow, by our tests."], "caution": "Some of these results are doubtful; see the notes after them.", "structure": {"cell": {"a": 3.63, "b": 8.412, "c": 10.444}, "sites": [["Na", "2a", 0, 0.1345, 0], ["Ge", "2a", 0, 0.2053, 0.2854], ["Ge", "2a", 0, 0.502, 0.8508], ["Ge", "2b", 0.5, 0.317, 0.5853], ["P", "2a", 0, 0.2725, 0.7209], ["P", "2b", 0.5, 0.129, 0.4226], ["P", "2b", 0.5, 0.434, 0.9875]], "relaxed_in": "r²SCAN", "starting_structure": "a measured one from the Crystallography Open Database"}, "values": {"static_permittivity": 10.8, "electronic_permittivity": 8.4, "ionic_permittivity": 2.39, "refractive_index": 2.9, "principal_refractive_indices": [2.577, 2.92, 3.169], "birefringence": 0.592, "reflectance_below_the_gap": 0.237, "electronic_polarisability_Å3_per_formula_unit": 27.1, "static_permittivity_tensor": [[12.3, 0, 0], [0, 9.11, 0], [0, 0, 11.0]], "electronic_permittivity_tensor": [[10.0, 0, 0], [0, 6.64, 0], [0, 0, 8.53]], "born_charges_e": [{"site": "Na", "mean": 1.45, "tensor": [[0.98, 0, 0], [0, 1.96, 0.2], [0, -0.06, 1.41]]}, {"site": "Ge1", "mean": 0.36, "tensor": [[1.1, 0, 0], [0, 0.19, 0.05], [0, -0.36, -0.2]]}, {"site": "Ge2", "mean": 1.21, "tensor": [[1.71, 0, 0], [0, 0.65, 0.57], [0, 1.12, 1.26]]}, {"site": "Ge3", "mean": 1.53, "tensor": [[1.98, 0, 0], [0, 0.53, 0.34], [0, -0.64, 2.07]]}, {"site": "P1", "mean": -1.48, "tensor": [[-1.85, 0, 0], [0, -0.81, -0.21], [0, -0.12, -1.76]]}, {"site": "P2", "mean": -1.51, "tensor": [[-1.94, 0, 0], [0, -1.1, 0.05], [0, 0.42, -1.5]]}, {"site": "P3", "mean": -1.56, "tensor": [[-1.98, 0, 0], [0, -1.41, 0.03], [0, -0.61, -1.29]]}], "infrared_active_frequencies_cm-1": [47, 73, 90, 90, 92, 105, 117, 119, 125, 144, 147, 166, 174, 177, 186, 199, 205, 304, 311, 311, 313, 324, 326, 340, 345, 356, 363, 365, 368, 377, 384, 400], "permittivity_that_each_adds": [0.01, 0.01, 0.0, 0.12, 0.05, 0.18, 0.12, 0.01, 0.06, 0.18, 0.27, 0.17, 0.09, 0.07, 0.2, 0.05, 0.01, 0.0, 0.03, 0.16, 0.02, 0.14, 0.01, 0.09, 0.02, 0.0, 0.02, 0.14, 0.0, 0.04, 0.13, 0.0], "other_optical_frequencies_cm-1": [60, 99, 100, 111, 311, 324, 367], "highest_polar_longitudinal_frequency_cm-1": 400}, "ground_state": {"method": "r²SCAN", "program": "dft", "energy_above_hull_meV_per_atom": 0, "magnetic_order": "none"}, "notes_on_the_results": {"notes": ["The k-mesh may be coarse for the vibrations. It wasn't refined further, since a small error in their forces would change the static permittivity by under 4%.", "Of the 2.39 that the ions add to the mean permittivity, 0.27 comes from the vibration at 147 cm⁻¹ (kinetic energy 59% Na, 27% Ge and 14% P) and 0.20 from that at 186 cm⁻¹ (54% Ge, 28% Na and 18% P). The lowest vibration that adds 0.1 or more is at 90 cm⁻¹ (43% Na, 41% Ge and 16% P), and adds 0.12. The polar vibrations' mean frequency, weighted by what each adds and taken over inverse squares, is 157 cm⁻¹. That leaves out those under 90 cm⁻¹, which together add only 0.02.", "The lowest optical vibration's kinetic energy is 71% Ge and 20% P, and the highest one's 70% P and 30% Ge."]}, "run_times": {"this_property": ["r²SCAN DFPT Γ-point phonons, permittivity and Born charges with their ground state (14 atoms, 60 k-points, 420-point k-mesh for the density and further k-points of its own for the field's response): 2.7 min on 16 vCPUs (AMD EPYC)."]}}